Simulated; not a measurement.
{"formula": "TiPtIn2", "space_group": "Cmcm", "property": "relaxed structure and formation energy", "method": {"name": "r²SCAN", "program": "dft", "known_error": "On alloys and other crystals with few anions or none in our tests, it missed measured formation enthalpies by 0.05 eV per atom and volumes by 1.5% on average. Its competing phases and elements may have used any of our builds. Put on one zero, their energies agreed within 0.13 meV per atom in nine of ten, but about one magnetic run in fifty ended in another state."}, "notes": ["DFT took every step of the relaxation. No distortion of lower symmetry was looked for, except any that an order of spins or orbitals brings, so the crystal may be unstable against one.", "The values with spin–orbit coupling rest on a further run, with no atom moved and the spins started along c. All the others leave it out.", "The hull is built from a list of measured and predicted phases of these elements, in the same method. Most of those were relaxed by a learned potential and then loosely by DFT, which in a few left the potential's cell as it was.", "In our tests the cohesive energies of 22 transition metals missed by 0.4 eV per atom on average, and a compound carries its elements' errors in proportion.", "The states at the Fermi level are averaged over about 0.1 eV.", "The formation energy is relative to ω-Ti (lower in r²SCAN than its usual form), fcc Pt and tetragonal In.", "Our list of phases has no other structure of this formula, so none was compared.", "r²SCAN can give a metal moments that are too large, or that the real one lacks, and can choose the wrong order."], "caution": "Some of these results are doubtful; see the notes after them.", "structure": {"cell": {"a": 4.633, "b": 10.975, "c": 6.204}, "sites": [["Ti", "4c", 0, 0.0771, 0.25], ["Pt", "4c", 0, 0.8516, 0.25], ["In", "8f", 0, 0.3602, 0.0115]], "relaxed_in": "r²SCAN", "before_relaxation": {"source": "a guess, made by putting other elements into a known structure and scaling its cell", "space_group": "Cmcm", "cell": {"a": 4.446, "b": 10.293, "c": 6.673}, "sites": [["Ti", "4c", 0, 0.0814, 0.25], ["Pt", "4c", 0, 0.7951, 0.25], ["In", "8f", 0, 0.3752, 0.0483]]}}, "values": {"formation_energy_eV_per_atom": -0.398, "energy_above_hull_meV_per_atom": 195, "cohesive_energy_eV_per_atom": 4.19, "band_gap_eV": 0.0, "states_at_fermi_level_per_eV_per_atom": 0.3, "unenhanced_sommerfeld_coefficient_mJ_per_K2_per_mol_of_atoms": 0.72, "density_g_per_cm3": 9.95, "volume_Å3_per_atom": 19.72, "magnetic_order": "antiferromagnetic", "kind_of_order_is_decided_in_this_method": true, "net_moment_μB_per_formula_unit": 0.0, "formation_energy_with_spin_orbit_eV_per_atom": -0.388, "band_gap_with_spin_orbit_eV": 0.0, "states_at_fermi_level_with_spin_orbit_per_eV_per_atom": 0.33, "dimensions_of_bonding": 3, "is_polar": false, "nearest_neighbours_Å": {"Ti–Pt": 2.48, "Pt–In": 2.75}, "neighbours": {"Ti": "3 Pt (1 at 2.48 and 2 at 3.20 Å) and 6 In (4 at 2.91 and 2 at 3.44 Å)", "Pt": "3 Ti (1 at 2.48 and 2 at 3.20 Å) and 6 In (4 at 2.75 and 2 at 2.83 Å)", "In": "3 Pt (2 at 2.75 and 1 at 2.83 Å), 3 Ti (2 at 2.91 and 1 at 3.44 Å) and 5 In at 2.96 to 3.35 Å"}, "shortest_distances_of_other_pairs_Å": {"Ti–Ti": 3.53}, "lowest_mixture_of_other_formulas": [{"formula": "Ti2Pt2In", "space_group": "P4_2/mnm", "share_of_atoms": 0.391, "formation_energy_eV_per_atom": -0.87, "structure_is_by_analogy": true}, {"formula": "Ti2In5", "space_group": "P4/mbm", "share_of_atoms": 0.328, "formation_energy_eV_per_atom": -0.251, "structure_is_from": "the Materials Project"}, {"formula": "PtIn2", "space_group": "Fm-3m", "share_of_atoms": 0.281, "formation_energy_eV_per_atom": -0.608, "structure_is_from": "the Materials Project"}], "energy_above_that_mixture_meV_per_atom": 195, "lower_form_from_a_second_start": {"space_group": "Cmcm", "cell": {"a": 3.243, "b": 11.131, "c": 8.46}, "sites": [["Ti", "4c", 0, 0.0477, 0.25], ["Pt", "4c", 0, 0.7424, 0.25], ["In", "8f", 0, 0.372, 0.0435]]}}, "notes_on_the_results": {"notes": ["The crystal's relaxation moved far from the starting structure.", "Started from a learned potential's guess instead, DFT relaxes the crystal into another form, with space group Cmcm and 19.09 Å³ per atom, which is 44 meV per atom lower, and which the energy above the hull doesn't count. That form is antiferromagnetic, with moments of up to 0.87 μB within atomic spheres.", "Neighbours in that form: Ti has 3 Pt (2 at 2.71 and 1 at 3.40 Å, the nearest two 74° apart), 8 In (4 at 3.08 and 4 at 3.10 Å) and 2 Ti at 3.24 Å. Pt has 3 Ti (2 at 2.71 and 1 at 3.40 Å), 6 In at 2.79 Å and 2 Pt at 3.24 Å. In has 3 Pt at 2.79 Å, 5 In (1 at 2.94, 2 at 3.24 and 2 at 3.25 Å) and 4 Ti (2 at 3.08 and 2 at 3.10 Å).", "The other values and the later notes are of the crystal, and not of that form."]}, "run_times": {"relaxation_and_ground_state": ["The learned potential PET-MAD, first guess at the structure, which DFT may not use (8 atoms): 17 s on 4 vCPUs (Intel Xeon).", "r²SCAN single point, 15 runs (8 atoms): from 9 s (81 k-points, spin-polarised) to 29 s (320 k-points, spin-polarised, light settings) on 4 vCPUs, summing to 4.9 min.", "r²SCAN single point, 30 runs (spin-polarised): from 10 s (16 atoms, 120 k-points, light settings) to 61 s (32 atoms, 72 k-points, light settings) on 16 vCPUs, summing to 10 min.", "r²SCAN relaxation, 9 runs (spin-polarised): from 7 s (8 atoms, 120 k-points, 2 steps) to 86 s (16 atoms, 144 k-points, 7 steps) on 16 vCPUs (AMD EPYC), summing to 4.1 min.", "r²SCAN single point with band energies (16 atoms, 336 k-points, bands at 160 k-points, spin-polarised): 34 s on 16 vCPUs (AMD EPYC).", "r²SCAN single point with density of states (16 atoms, 64 k-points, 512-point k-mesh for the density of states, spin-polarised): 25 s on 16 vCPUs (AMD EPYC).", "r²SCAN+SOC single point with density of states (16 atoms, 64 k-points, 512-point k-mesh for the density of states): 1.7 min on 16 vCPUs (AMD EPYC).", "Together these used 4.9 vCPU-hours."]}}